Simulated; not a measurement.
{"formula": "BaGe4O9", "space_group": "P321", "property": "lattice thermal conductivity", "of": {"temperature_K": 600}, "method": {"name": "the phonons' Boltzmann equation with three-phonon, four-phonon and isotope scattering, and wave-like tunnelling between branches, on forces from r²SCAN", "program": "The DFT code, phono3py 4.13 and FourPhonon 1.3, with our own scripts for the force constants", "known_error": "In our test of r²SCAN near 300 K on 44 crystals that are bonded in three dimensions, it lay typically 13% above single crystals' measured values and 50% above polycrystals', and one in ten was off by a factor of 2."}, "notes": ["The crystal is taken as perfectly ordered, and any mixing of its elements on one kind of site, as in a solid solution, would usually lower the conductivity, and greatly if their masses differ widely.", "The conductivity is a mean over directions, for the perfect lattice as it is at 0 K, whether or not that survives to this temperature.", "The force constants were fitted to the forces in 48 randomly displaced supercells, with Born charges found by perturbation theory with r²SCAN.", "The strongest bonds set the cubic forces' share, which says little of a loosely held atom.", "The carriers' medians are weighted by the heat that each mode carries, and that of the free path needn't be the product of the other two. These medians follow whichever modes still carry the heat, so more scattering can raise them.", "The carriers' speed along a direction is only its part that way, and the figures that name no direction are of the mean.", "Branches are counted from the lowest at each wavevector.", "The phonons' mesh has 81 wavevectors, and a listed mode's share of the heat is that of all its equivalent wavevectors together. The modes nearest Γ also stand for the longer waves that the mesh misses, so their shares, and those of the lowest frequencies, depend on the mesh.", "Tunnelling between branches is in the conductivity, and is left out of the shares of the heat and of the medians.", "An element's sites are numbered in the order in which the structure lists them.", "Wavevectors q are in the reciprocal axes of the conventional cell.", "The remaining notes are on the crystal's structure and ground state.", "The gap in r²SCAN is typically 20 to 30% too narrow, by our tests."], "structure": {"cell": {"a": 11.649, "c": 4.755}, "sites": [["Ba", "3e", 0.332, 0, 0], ["Ge", "1a", 0, 0, 0], ["Ge", "2d", "1/3", "2/3", 0.1011], ["Ge", "3f", 0.821, 0, 0.5], ["Ge", "6g", 0.1498, 0.6625, 0.5916], ["O", "3f", 0.5179, 0, 0.5], ["O", "6g", 0.0636, 0.1519, 0.2352], ["O", "6g", 0.1115, 0.7868, 0.6916], ["O", "6g", 0.182, 0.5885, 0.8753], ["O", "6g", 0.2501, 0.5137, 0.3256]], "relaxed_in": "r²SCAN", "starting_structure": "a calculated one from the Materials Project"}, "values": {"conductivity_W_per_m_K": 2.1, "conductivity_by_axis_W_per_m_K": {"a": 1.4, "b": 1.4, "c": 3.5}, "isotopically_pure_conductivity_W_per_m_K": 2.1, "conductivity_in_100_nm_grains_W_per_m_K": 1.9, "conductivity_by_axis_within_one_100_nm_grain_W_per_m_K": {"a": 1.3, "b": 1.3, "c": 3.0}, "frequency_below_which_heat_is_carried_in_100_nm_grains_cm-1": {"50%": 72, "90%": 314}, "percent_of_heat_by_the_lowest_three_branches_in_100_nm_grains": 41, "lattice_thermal_diffusivity_mm2_per_s": 0.74, "isochoric_heat_capacity_MJ_per_m3_K": 2.81, "heat_carriers": {"median_free_path_nm": 9.8, "median_speed_km_per_s": 2.3, "median_lifetime_ps": 4.0, "percent_of_heat_capacity_that_carries_half_the_heat": 0.76}, "heat_carriers_along_the_best_direction": {"median_speed_km_per_s": 1.7, "median_lifetime_ps": 3.6, "percent_of_heat_capacity_that_carries_half_the_heat": 1.4}, "heat_carriers_along_the_worst_direction": {"median_speed_km_per_s": 1.8, "median_lifetime_ps": 7.2, "percent_of_heat_capacity_that_carries_half_the_heat": 0.22}, "frequency_below_which_heat_is_carried_cm-1": {"50%": 60, "90%": 298}, "percent_of_heat_by_frequency_cm-1": {"0 to 50": 42, "50 to 100": 24, "100 to 150": 10, "150 to 200": 4, "200 to 250": 4, "250 to 300": 6, "300 to 350": 4, "350 to 400": 2, "over 400": 4}, "percent_of_heat_by_branch": {"1": 17, "2": 22, "3": 10, "4": 2, "5": 1, "6": 5, "7 to 126": 44}, "modes_that_carry_the_most_heat": [{"branch": 3, "at": "q = (0, 0, 1/9)", "equivalent_wavevectors": 2, "frequency_cm-1": 45, "speed_km_per_s": 5.1, "lifetime_ps": 18, "percent_of_heat": 8.7}, {"branch": 2, "at": "q = (1/3, 0, 0)", "equivalent_wavevectors": 6, "frequency_cm-1": 32, "speed_km_per_s": 2.7, "lifetime_ps": 12, "percent_of_heat": 7.2}, {"branch": 2, "at": "q = (1/3, 0, 1/9)", "equivalent_wavevectors": 6, "frequency_cm-1": 40, "speed_km_per_s": 2.4, "lifetime_ps": 11, "percent_of_heat": 4.3}, {"branch": 1, "at": "q = (0, 0, 1/9)", "equivalent_wavevectors": 2, "frequency_cm-1": 25, "speed_km_per_s": 3.0, "lifetime_ps": 22, "percent_of_heat": 3.7}, {"branch": 1, "at": "q = (1/3, 0, 1/9)", "equivalent_wavevectors": 6, "frequency_cm-1": 38, "speed_km_per_s": 2.6, "lifetime_ps": 8.1, "percent_of_heat": 3.6}, {"branch": 1, "at": "q = (1/3, 0, 0)", "equivalent_wavevectors": 6, "frequency_cm-1": 31, "speed_km_per_s": 2.1, "lifetime_ps": 9.6, "percent_of_heat": 3.5}, {"branch": 6, "at": "q = (1/3, 0, 0)", "equivalent_wavevectors": 6, "frequency_cm-1": 60, "speed_km_per_s": 4.2, "lifetime_ps": 2.4, "percent_of_heat": 3.5}, {"branch": 2, "at": "q = (0, 0, 1/9)", "equivalent_wavevectors": 2, "frequency_cm-1": 25, "speed_km_per_s": 3.3, "lifetime_ps": 17, "percent_of_heat": 3.3}], "heat_capacity_weighted_anharmonic_linewidth_percent_of_frequency": 3.0, "cubic_forces_at_classical_thermal_displacements_percent_of_harmonic": 20, "four_phonon_percent_of_heat_carrying_phonons_scattering": 15, "tunnelling_percent_of_conductivity": 34}, "ground_state": {"method": "r²SCAN", "program": "dft", "energy_above_hull_meV_per_atom": 0, "magnetic_order": "none"}, "notes_on_the_results": {"notes": ["The conductivity would be 13% higher without four-phonon scattering, and unchanged in the relaxation-time approximation.", "Our own correction for the longest sound waves, which phono3py's mesh samples poorly, gives 11% of the conductivity.", "The grains' walls are taken to scatter every phonon. The conductivity in grains includes 0.70 W/(m K) of tunnelling, which was calculated again with the walls' scattering added to the modes' widths. The values by axis within one grain include tunnelling.", "Tunnelling isn't calculated again for the mean values without four-phonon scattering and with one isotope of each element, but is held at 0.70 W/(m K).", "By the fitted force constants, the lowest optical mode at Γ is 53 cm⁻¹, moving the atoms mostly along c, with 98% of its kinetic energy on Ba; and the lowest mode of the waves that double the cell, at M, is 37 cm⁻¹, moving the atoms mostly along c, with 71% of its kinetic energy on Ba, 19% on Ge (11% on Ge3) and 10% on O. Under 40 cm⁻¹ the fit can be off by tens of cm⁻¹, and can hide a weak instability. A mode can be low because its atoms are heavy, so these shares needn't show which atom is held most loosely.", "A separate calculation of its harmonic spectrum, by frozen waves, found no imaginary mode at its own wavevectors.", "The remaining notes are on the crystal's structure and ground state.", "The crystal's relaxation began in space group P3 with 42 atoms in the primitive cell, and ended within 0.03 Å of the higher symmetry of space group P321."]}, "run_times": {"this_property": ["Drawing of randomly displaced supercells: 4 s on 4 vCPUs (AMD EPYC).", "r²SCAN single point, 50 runs: from 12 s (126 atoms, 2 k-points) to 72 s (210 atoms, 4 k-points) on 16 vCPUs (AMD EPYC), summing to 26 min.", "r²SCAN single point, 2 runs (126 atoms, 1 k-point): 40 to 46 s each on 4 vCPUs (Intel Xeon).", "r²SCAN DFPT permittivity and Born charges with their ground state (42 atoms, 20 k-points, further k-points of its own for the field's response): 2.8 min on 16 vCPUs (AMD EPYC).", "phono3py and FourPhonon, phonon Boltzmann transport with three-phonon scattering and randomly sampled four-phonon processes, after a fit of force constants to given forces (42 atoms, 81 three-phonon q-points): 11 min on 16 vCPUs (AMD EPYC).", "Together these used 11 vCPU-hours."]}}